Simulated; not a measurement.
{"formula": "KRhTe2", "space_group": "P-3m1", "property": "effective masses", "method": {"name": "r²SCAN+rVV10 without spin–orbit coupling or phonons, as the bare bands' conductivity masses, averaged over each edge's carriers at 300 K", "program": "The DFT code and BoltzTraP2 26.3.1", "known_error": "We have no test on the edges of a gap that may lie between d levels, whose masses depend strongly on the functional."}, "notes": ["A carrier's mass is the harmonic mean over directions.", "The distance to the next band is the least at one k-point, among the states within 0.1 eV of the edge.", "Spin–orbit coupling on its heavy atoms can change the masses markedly.", "Spin–orbit coupling splits a degenerate valence top, and can make the holes' density-of-states mass lighter.", "Coordinates of k are in the reciprocal axes of the conventional cell.", "The remaining notes are on the crystal's structure and ground state.", "Without spin–orbit coupling, a narrow gap in r²SCAN+rVV10 of a compound of Sb, Te, Hg or Tl can be too wide as well as too narrow.", "With spin–orbit coupling a gap in r²SCAN+rVV10 is usually too narrow, so it needn't be nearer the real one than the gap without."], "structure": {"cell": {"a": 4.078, "c": 7.705}, "sites": [["K", "1a", 0, 0, 0], ["Rh", "1b", 0, 0, 0.5], ["Te", "2d", "1/3", "2/3", 0.3309]], "relaxed_in": "r²SCAN+rVV10", "starting_structure": "a calculated one from the Alexandria database"}, "values": {"electron_mass_mₑ": 0.31, "electron_masses_by_direction_mₑ": {"in the ab plane": 0.27, "along c": 0.48}, "electron_density_of_states_mass_mₑ": 1.1, "effective_density_of_conduction_states_at_300_K_per_cm3": 2.7e+19, "conduction_bottom_at": "near k = (0.27, 0, 0.33)", "distance_to_the_next_conduction_band_eV": 1.16, "hole_mass_mₑ": 1.7, "hole_masses_by_direction_mₑ": {"in the ab plane": 1.3, "along c": 3.8}, "hole_density_of_states_mass_mₑ": 2.9, "effective_density_of_valence_states_at_300_K_per_cm3": 1.2e+20, "valence_top_at": "Γ", "distance_to_the_next_valence_band_eV": 0.0}, "ground_state": {"method": "r²SCAN+rVV10", "program": "dft", "energy_above_hull_meV_per_atom": 5, "magnetic_order": "none"}, "notes_on_the_results": {"notes": ["Two bands meet at the valence top, to within 5 meV."]}, "run_times": {"this_property": ["r²SCAN+rVV10 single point with band energies, 7 runs (4 atoms, 243 k-points): from 9 s (bands at 111 k-points) to 15 s (bands at 320 k-points) on 4 vCPUs (Intel Xeon), summing to 88 s.", "BoltzTraP2, band interpolation and Boltzmann transport (4 atoms, 5 bands, 673 irreducible k-points): 38 s on 4 vCPUs (AMD EPYC).", "Together these used 8.4 vCPU-minutes."]}}